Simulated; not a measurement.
{"formula": "Rb2PtP2", "space_group": "Cmcm", "property": "spin–orbit splittings at the band edges", "method": {"name": "r²SCAN with spin–orbit coupling", "program": "dft", "known_error": "In our tests on 11 semiconductors with no atom heavier than tellurium, r²SCAN's split-off energies were typically 5% under the measured ones (in Carrier and Wei, arXiv:cond-mat/0403409), while its gaps are usually too narrow, and its spin splittings have had only one test against measurement (Sakano et al., arXiv:1205.3005)."}, "notes": ["The bands, and so the gap, were made self-consistent with spin–orbit coupling, with no atom moved.", "The crystal has an inversion, which with time reversal keeps every level twofold, so no band's spins are split.", "Coordinates of k are in the reciprocal axes of the conventional cell."], "caution": "The crystal's structure or ground state is in some doubt; see the notes after the results.", "values": {"r²SCAN_gap_without_the_coupling_eV": 0.8, "r²SCAN_gap_with_the_coupling_eV": 0.8, "valence_top_at": "Γ", "conduction_bottom_at": "near k = (0.56, 0.01, 0.29)", "valence_spin_splitting_meV": 0, "valence_spin_splitting_coefficient_α_eV_Å": 0, "conduction_spin_splitting_meV": 0, "conduction_spin_splitting_coefficient_α_eV_Å": 0}, "structure": {"cell": {"a": 6.459, "b": 14.325, "c": 6.082}, "sites": [["Rb", "4c", 0, 0.2105, 0.25], ["Rb", "4c", 0, 0.5814, 0.25], ["Pt", "4a", 0, 0, 0], ["P", "8g", 0.169, 0.8948, 0.25]], "relaxed_in": "r²SCAN+rVV10", "starting_structure": "a calculated one from the Materials Project"}, "ground_state": {"method": "r²SCAN+rVV10", "program": "dft", "energy_above_hull_meV_per_atom": 0, "magnetic_order": "none"}, "notes_on_the_results": {"notes": ["Without the coupling, neither edge is a threefold level that lies clear of the other bands, so no split-off energy is given.", "The remaining notes are on the crystal's structure and ground state.", "At its size, the gap in r²SCAN+rVV10 is typically 20 to 40% too narrow, by our tests, and can be under half the real one."]}, "run_times": {"this_property": ["r²SCAN single point, 2 runs (10 atoms): 7 s (36 k-points) and 12 s (144 k-points) on 4 vCPUs (AMD EPYC).", "r²SCAN single point with band energies (10 atoms, 96 k-points, bands at 97 k-points): 7 s on 16 vCPUs (AMD EPYC).", "r²SCAN single point with band energies, 2 runs (10 atoms, 96 k-points): 9 s (bands at 10 k-points) and 12 s (bands at 26 k-points) on 4 vCPUs (AMD EPYC).", "r²SCAN+SOC single point with band energies (10 atoms, 75 k-points, with a search for the band edges over many further k-points): 12 s on 16 vCPUs (AMD EPYC).", "Together these used 7.7 vCPU-minutes."]}}